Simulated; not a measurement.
{"formula": "Na3TlCl4", "space_group": "Pmmm", "property": "spin–orbit splittings at the band edges", "method": {"name": "r²SCAN with spin–orbit coupling", "program": "dft", "known_error": "In our tests on 11 semiconductors with no atom heavier than tellurium, r²SCAN's split-off energies were typically 5% under the measured ones (in Carrier and Wei, arXiv:cond-mat/0403409), while its gaps are usually too narrow, and its spin splittings have had only one test against measurement (Sakano et al., arXiv:1205.3005)."}, "notes": ["The bands, and so the gap, were made self-consistent with spin–orbit coupling, with no atom moved.", "The crystal has an inversion, which with time reversal keeps every level twofold, so no band's spins are split.", "Coordinates of k are in the reciprocal axes of the conventional cell.", "The remaining notes are on the crystal's structure and ground state.", "Without spin–orbit coupling, the gap in r²SCAN+rVV10 of a halide of Tl or Pb is typically about 10% too narrow.", "With spin–orbit coupling a gap in r²SCAN+rVV10 is usually too narrow, so it needn't be nearer the real one than the gap without."], "values": {"r²SCAN_gap_without_the_coupling_eV": 3.24, "r²SCAN_gap_with_the_coupling_eV": 2.98, "valence_top_at": "near k = (0.17, 0.5, 0.5)", "conduction_bottom_at": "zone-boundary point k = (0.5, 0.5, 0)", "valence_spin_splitting_meV": 0, "valence_spin_splitting_coefficient_α_eV_Å": 0, "conduction_spin_splitting_meV": 0, "conduction_spin_splitting_coefficient_α_eV_Å": 0}, "structure": {"cell": {"a": 4.017, "b": 5.92, "c": 8.369}, "sites": [["Na", "1a", 0, 0, 0], ["Na", "2t", 0.5, 0.5, 0.2385], ["Tl", "1c", 0, 0, 0.5], ["Cl", "1e", 0, 0.5, 0], ["Cl", "1g", 0, 0.5, 0.5], ["Cl", "2s", 0.5, 0, 0.218]], "relaxed_in": "r²SCAN+rVV10", "starting_structure": "a calculated one from the Alexandria database"}, "ground_state": {"method": "r²SCAN+rVV10", "program": "dft", "energy_above_hull_meV_per_atom": 56, "magnetic_order": "none"}, "notes_on_the_results": {"notes": ["Without the coupling, neither edge is a threefold level that lies clear of the other bands, so no split-off energy is given."]}, "run_times": {"this_property": ["r²SCAN single point, 2 runs (8 atoms): 3 s (48 k-points) and 10 s (210 k-points) on 4 vCPUs.", "r²SCAN single point with band energies, 2 runs (8 atoms, 48 k-points): 5 s (bands at 28 k-points) and 12 s (bands at 89 k-points) on 4 vCPUs.", "r²SCAN+SOC single point with band energies (8 atoms, 48 k-points, with a search for the band edges over many further k-points): 7 s on 16 vCPUs (Intel Xeon).", "Together these used 3.9 vCPU-minutes."]}}